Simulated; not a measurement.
{"formula": "Ni2Pd3Au", "space_group": "P4/mmm", "property": "Mössbauer parameters", "of": {"nucleus": "197Au"}, "method": {"name": "r²SCAN", "program": "dft", "known_error": "Those of linear gold(I) were 11 to 38% too small, and those of square-planar gold(III) up to 1.9 mm/s off, most of all where the measured one is near zero. These runs use the DFT code's usual PAW data, as the ground state did."}, "notes": ["The hyperfine field rests on the calculated magnetic order, leaves out its orbital and dipolar parts, which can be as large, and isn't given as a value. It has hardly been tested at this nucleus, and may be several times off.", "Spin–orbit coupling is left out, which can move the gradients at and beside Au. In our tests it moved some heavy elements' by next to nothing, and Bi's in Bi₂Se₃ by over half.", "The gradients are those of the magnetic state, whose order, uneven filling of the orbitals or slight distortion can give a site a gradient or an asymmetry that the structure's symmetry forbids.", "The remaining notes are on the crystal's structure and ground state.", "r²SCAN can give a metal moments that are too large, or that the real one lacks, and can choose the wrong order."], "caution": "The crystal's structure or ground state is in some doubt; see the notes after the results.", "structure": {"cell": {"a": 2.773, "c": 10.941}, "sites": [["Ni", "2g", 0, 0, 0.1562], ["Pd", "1c", 0.5, 0.5, 0], ["Pd", "2h", 0.5, 0.5, 0.3079], ["Au", "1b", 0, 0, 0.5]], "relaxed_in": "r²SCAN", "starting_structure": "a calculated one from the Alexandria database"}, "values": {"sites": {"Au": {"isomer_shift_mm_per_s": null, "quadrupole_splitting_mm_per_s": 0.28, "Vzz_1e21_V_per_m2": 2.6, "asymmetry": 0, "Vzz_axis": "along c", "contact_hyperfine_field_T": null}}}, "ground_state": {"method": "r²SCAN", "program": "dft", "energy_above_hull_meV_per_atom": 39, "magnetic_order": "ferromagnetic", "kind_of_order_is_decided_in_this_method": false}, "notes_on_the_results": {"notes": ["The parameters are for atoms at rest. Velocities are for the γ ray of 77.3 keV. The splitting has the sign of eQVzz, for the ground level's tabulated quadrupole moment Q of +547 mb (Stone, IAEA, INDC(NDS)-0833, 2021).", "At Au the isomer shift comes out as +0.61 mm/s.", "At Au the calculation gives a contact hyperfine field of −27.5 T, counted as positive along the crystal's net spin moment.", "By Löwdin's projections in the DFT code, Au's d orbitals hold 9.73 electrons, and dxy + dx²−y² − (dxz + dyz)/2 − dz² is −0.01, with z along the axis of Vzz. These counts move charge from anions to cations, so they compare only between sites with like neighbours, and to about 0.03 electron. A positive imbalance makes Vzz more positive, but uneven p orbitals, which aren't counted, often outweigh it.", "The isomer shift is against a source in Pt, from the density at the nucleus by a straight line that is fitted to the measured shifts of 12 sites. It misses those by nearly a fifth of their range, so the shift isn't given as a value.", "The remaining notes are on the crystal's structure and ground state.", "The magnetic order is undecided, since the lowest states are too close to rank with confidence."]}, "run_times": {"this_property": ["r²SCAN single point with electric field gradients (6 atoms, 4,500 k-points, spin-polarised): 38 s on 16 vCPUs (Intel Xeon).", "r²SCAN single point with electric field gradients on a coarser k-mesh as a check (6 atoms, 2,048 k-points, spin-polarised): 1.9 min on 4 vCPUs (Intel Xeon).", "r²SCAN single point (6 atoms, 2,048 k-points, spin-polarised): 40 s on 16 vCPUs (AMD EPYC).", "Together these used 29 vCPU-minutes."]}}